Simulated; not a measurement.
{"formula": "SrCa2", "space_group": "P-3m1", "property": "plasma frequency and Fermi velocity", "method": {"name": "r²SCAN", "program": "The DFT code and BoltzTraP2 26.3.1", "known_error": "In our tests on 28 metals, its plasma frequencies missed the measured ones by 13% in the median and were mostly too high, most of all in the magnets Fe and FeSn, at 1.7 and 2.6 times the measured."}, "notes": ["BoltzTraP2 interpolated the bands from 1103 irreducible k-points. The sums over the Fermi surface are at 300 K, without spin–orbit coupling. The plasma frequency is Drude's, unscreened. All electrons are taken to have one mean free path λ, which isn't calculated. Correlations that make electrons heavier are left out.", "These are the figures of the magnetic order that is given, and can change much with that order."], "caution": "The crystal's structure or ground state is in some doubt; see the notes after the results.", "structure": {"cell": {"a": 4.067, "c": 9.914}, "sites": [["Sr", "1a", 0, 0, 0], ["Ca", "2d", "1/3", "2/3", 0.3409]], "relaxed_in": "r²SCAN", "starting_structure": "a calculated one from the Alexandria database"}, "values": {"plasma_frequency_eV": 3.47, "rms_fermi_velocity_1e5_m_per_s": 4.71, "resistivity_times_mean_free_path_1e-16_ohm_m2": 21.0, "lowest_plasma_frequency_eV": 3.38, "highest_plasma_frequency_eV": 3.51, "resistivity_times_mean_free_path_along_best_axis_1e-16_ohm_m2": 19.6, "resistivity_times_mean_free_path_along_worst_axis_1e-16_ohm_m2": 24.4}, "ground_state": {"method": "r²SCAN", "program": "dft", "energy_above_hull_meV_per_atom": 30, "magnetic_order": "ferromagnetic", "kind_of_order_is_decided_in_this_method": false}, "notes_on_the_results": {"notes": ["The plasma frequency is 3.51 eV in the ab plane and 3.38 along c, with a root mean square of 3.47.", "The resistivity times λ is 19.6 × 10⁻¹⁶ Ω m² in the ab plane and 24.4 along c, with a harmonic mean of 21.0.", "The mean plasma frequency is 2.36 eV for the majority spin and 2.54 eV for the minority spin, which add in squares. In these sums the two spins have 0.44 and 0.54 states per eV and atom, with root-mean-square velocities of 4.80 and 4.63 × 10⁵ m/s. With one relaxation time, the current's spin polarisation is 7%, in favour of the minority spin.", "The remaining notes are on the crystal's structure and ground state.", "Another structure of this formula, one built by analogy in space group P-62m, lies 29 meV per atom below the crystal.", "The magnetic order is undecided, since a rougher run with opposed spins, which are slight within the atomic spheres, ended near or below parallel spins and wasn't followed up. DFT often gives a metal weak moments that the real one lacks, so this one's may not be real."]}, "run_times": {"this_property": ["r²SCAN single point with band energies, 7 runs (3 atoms, 1,792 k-points, spin-polarised): from 18 s (bands at 69 k-points) to 25 s (bands at 1,103 k-points) on 16 vCPUs (AMD EPYC), summing to 2.4 min.", "BoltzTraP2, band interpolation and Boltzmann transport, 4 runs (3 atoms): from 9 s (12 bands, 449 irreducible k-points) to 15 s (12 bands, 1,103 irreducible k-points) on 4 vCPUs (AMD EPYC), summing to 44 s.", "Together these used 41 vCPU-minutes."]}}